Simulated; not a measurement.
{"formula": "AgRhF6", "space_group": "P-1", "property": "band gap and magnetic moments under pressure", "method": {"name": "r²SCAN, from cells of slightly less and more volume with the shape and atoms relaxed, at 0 K", "program": "dft", "known_error": "In our tests of r²SCAN on nine mostly stiff crystals without moments, the gap's dE/d ln V was on average 1.0 eV from the measured one and its dE/dP 7 meV per GPa, though a soft crystal's error per GPa can be many times that, and those tests say nothing of a magnet's slopes."}, "notes": ["The remaining notes are on the crystal's structure and ground state.", "r²SCAN can choose the wrong magnetic order, or give one to a crystal that really has none."], "caution": "Some of these results are doubtful; see the notes after them.", "values": {"gap_slope_with_pressure_meV_per_GPa": 1.7, "gap_slope_with_log_volume_eV": -0.05, "least_direct_gap_slope_with_log_volume_eV": -0.24, "log_moment_slope_with_log_volume": 0.0, "hydrostatic_bulk_modulus_GPa": 27.2}, "structure": {"cell": {"a": 4.983, "b": 5.032, "c": 5.539, "alpha": 113.14, "beta": 91.72, "gamma": 118.39}, "sites": [["Ag", "1a", 0, 0, 0], ["Rh", "1f", 0.5, 0, 0.5], ["F", "2i", 0.1266, 0.5792, 0.277], ["F", "2i", 0.2653, 0.1488, 0.7192], ["F", "2i", 0.4351, 0.1753, 0.2638]], "relaxed_in": "r²SCAN", "starting_structure": "a calculated one from the Materials Cloud three-dimensional crystals database, as copied in the data set Massive Atomic Diversity"}, "ground_state": {"method": "r²SCAN", "program": "dft", "energy_above_hull_meV_per_atom": 0, "band_gap_eV": 0.14, "magnetic_order": "ferromagnetic"}, "notes_on_the_results": {"notes": ["With 1% less and more volume (steps of 0.01 in ln V), and the shape and atoms relaxed, in the same magnetic order, the pressure changes by +0.29 and −0.26 GPa, which is a bulk modulus of 27.2 GPa. Each 1% of volume changes a by 0.29%, b by 0.42% and c by 0.18%, and the angles too.", "The r²SCAN gap changes by +1 meV when squeezed and by 0 meV when stretched, so dE/d ln V is −0.05 eV and dE/dP is 1.7 meV per GPa.", "The least direct gap changes by +2 meV when squeezed and by −2 meV when stretched, so its dE/d ln V is −0.24 eV and its dE/dP is 8.8 meV per GPa.", "The integral of the spin density's size, which is 0.26 μB per atom, changes by 0.00% when squeezed and by 0.00% when stretched, so d ln m/d ln V is 0.00. The net moment doesn't change.", "A slope of under 1 eV in the volume is within the method's error, so even its sign is unsure.", "The remaining notes are on the crystal's structure and ground state.", "The crystal's relaxation began in space group R-3 with 8 atoms in the primitive cell, and didn't keep that symmetry.", "Without a U, the gap in r²SCAN of a compound with moments on an open d shell can be several times too narrow.", "The ground state leaves out spin–orbit coupling, which is strong on Rh, and can change or remove the moments, and with them the order and any gap."]}, "run_times": {"this_property": ["r²SCAN relaxation in a fixed cell, 11 runs (16 atoms, 192 k-points, spin-polarised): from 33 s (1 step) to 3.6 min (5 steps) on 16 vCPUs, summing to 21 min.", "r²SCAN single point, 3 runs (8 atoms, spin-polarised): from 16 s to 27 s (both of those: 432 k-points) on 16 vCPUs, summing to 67 s.", "r²SCAN single point with band energies, 3 runs (8 atoms, bands at 607 k-points, spin-polarised): from 23 s to 61 s (both of those: 432 k-points) on 16 vCPUs (AMD EPYC), summing to 2.0 min.", "Together these used 6.4 vCPU-hours."]}}